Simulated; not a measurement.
{"formula": "Hg3ZrSe2Cl6", "space_group": "P-3m1", "property": "refractive index and optical absorption", "method": {"name": "r²SCAN+rVV10 by independent particles, moved to HSE06's gap, without excitons, local fields, phonons or spin–orbit coupling", "program": "dft", "known_error": "In our tests on 54 crystals with direct gaps over 1.2 eV, it missed the refractive index measured below the gap by 3% on average, while Abbe numbers were about a quarter too high, and absorption near the edge was often only half the measured."}, "notes": ["Local fields would lower the index and the absorption most for light polarised perpendicular to its layers. In our tests on four layered semiconductors, that index less the one within the layers was 0.2 to 0.6 too high, so a large birefringence may be half the real one, and a small one many times too small or of the wrong sign. If p, d or f levels of Hg form a band edge, spin–orbit coupling mixes them, which can brighten a weak or forbidden transition, though not one that parity forbids, and can shrink the spread between polarisations.", "The onsets share the error of HSE06's gap. In our tests on 150 semiconductors to which it gave 1 to 4 eV, HSE06 missed the measured gap by 0.3 eV on average, and was up to about 1 eV too narrow in ionic ones.", "Coordinates of k are in the reciprocal axes of the conventional cell.", "The remaining notes are on the crystal's structure and ground state.", "The gap of a halide in r²SCAN+rVV10 is typically 25 to 35% too narrow, by our tests."], "structure": {"cell": {"a": 7.59, "c": 6.862}, "sites": [["Hg", "3e", 0.5, 0, 0], ["Zr", "1b", 0, 0, 0.5], ["Se", "2d", "1/3", "2/3", 0.1825], ["Cl", "6i", 0.1553, 0.8447, 0.703]], "relaxed_in": "r²SCAN+rVV10", "starting_structure": "a calculated one from the Alexandria database"}, "values": {"refractive_index_at_long_wavelengths": 2.13, "electronic_permittivity": 4.55, "refractive_index_at_589_nm": 2.23, "refractive_index_at_589_nm_by_polarisation": {"across c": 2.26, "along c": 2.16}, "birefringence_at_long_wavelengths": 0.081, "birefringence_at_589_nm": 0.095, "abbe_number": 16, "onset_of_direct_absorption_at_1_per_μm_eV": 4.08, "onset_above_band_gap_eV": 0.19, "onset_of_direct_absorption_at_10_per_μm_eV": 4.37, "direct_absorption_at_589_nm_per_μm": 0, "efficiency_of_an_ideal_solar_cell_0.5_μm_thick_by_direct_absorption_percent": 0.0}, "ground_state": {"method": "r²SCAN+rVV10", "program": "dft", "energy_above_hull_meV_per_atom": 11, "magnetic_order": "none"}, "notes_on_the_results": {"notes": ["Every transition is moved up by 0.78 eV, which makes the least direct gap 4.07 eV, as in HSE06. The band gap in HSE06 is 3.89 eV, and without phonons nothing is absorbed between the two.", "The transition across r²SCAN+rVV10's least direct gap, at a point near k = (0.46, 0.08, 0.5), is weak: its Kane energy 2|p|²/m is 0.09 eV, as a mean over polarisations (0.11 across c and 0.05 along c). The first transition at that point whose mean Kane energy is 1 eV or more lies 0.49 eV higher.", "Some polarisation reaches 1 per μm at 4.07 eV, and at 4.17 eV all of them do, a spread of 0.10 eV. By axis, it is first reached at 4.07 eV across c and 4.17 eV along c.", "Up to 11 eV, the mean ε₂, smoothed by 0.1 eV, has peaks of 11 at 5.6 eV and 4.3 at 7.4 eV.", "The remaining notes are on the crystal's structure and ground state.", "The crystal lies 11 meV per atom above another structure of this formula, a measured one (COD 1534933) in space group P2_1/c."]}, "run_times": {"this_property": ["HSE06 single point with band energies (12 atoms, 18 k-points, bands at 4 k-points): 15 s on 16 vCPUs (Intel Xeon).", "r²SCAN+rVV10 single point with independent-particle optics (12 atoms, 4×4×4 k-mesh, 139 bands, k·p interpolation between the k-points): 64 s on 4 vCPUs (Intel Xeon).", "r²SCAN+rVV10 single point with independent-particle optics (12 atoms, 4×4×4 k-mesh, 1 k-point for the optics, 32 empty bands): 39 s on 4 vCPUs (Intel Xeon).", "Together these used 11 vCPU-minutes."]}}